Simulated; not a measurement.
{"material": "amorphous Al₁O₁.₂₉N₀.₁₄ on monolayer MoSe₂", "family": "amorphous insulators on monolayer channels", "design": {"channel": "MoSe2", "host": "Al", "guest": null, "share": 0.4, "nitrogen": 0.1}, "what": "one periodic stack of amorphous Al₁O₁.₂₉N₀.₁₄ and monolayer MoSe₂, with two interfaces", "formula": "Al61Mo12H8N9O82Se24", "method": "A stack is periodic, with one perfect trigonal prismatic sheet of 12 formula units between the two faces of a film of the insulator. The film was melted and quenched alone by the learned potential PET-MAD, with every mass set to 25 u, and four hydrogens on each face, which extra anions balance (two H₂O in an oxide). Restraints kept it within 21 Å, the anions apart, and each hydrogen on an anion near its face. That potential, with D3's dispersion, laid the sheet on the film and set the stack's height. Then r²SCAN+rVV10 relaxed its atoms for up to about eight steps at Γ, and r²SCAN at one other k-point lined up the sheet and the film's middle by the potentials at their atoms. The insulator's edges are medians over 6 cells of the glass alone, which PET-MAD quenched and r²SCAN relaxed. They are from PBE0 with 1/ε∞ of exact exchange, in one snapshot of PET-MAD's zero-point and 300 K vibrations. The sheet is cut from the 2H crystal, as r²SCAN+rVV10 relaxes that. Its edges are the free sheet's in HSE06, each moved as spin–orbit coupling moves r²SCAN's. The code is our DFT code, but for the crystal, the spin–orbit shifts and the glass's ε∞, which are VASP's.", "check_against_measurements": {"summary": "This method failed its check, against 20 barriers for holes by photoemission on MoS₂ and WS₂ of one or more layers. A change of insulator was 1.31 eV off (root mean square), where 0.5 was allowed and predicting no change gives 1.28. The values were 1.0 eV off, and the worst, one each of TiO₂ and ZnO, 2.5 eV. Three changes of channel on silica were 0.95 eV off, against 0.57. Six conduction edges by internal photoemission were from 0.4 eV too low to 1.4 eV too high. These figures are from before hydrogen was tethered to the anions in the melt. The channel's gap, which the barrier for electrons subtracts, is unchecked, as are the density, the permittivity and the bonds.", "properties": {}}, "caveats": ["The barriers rest on the dipoles of the film's faces, which the potential and the assumed amount of hydrogen set, and the standard errors leave that out. The potential feels no long-range field, and nothing keeps a film unpolarised. So a stack's barriers are for the film's middle, between faces whose own can differ by 2 eV. An insulator that is grown on a sheet may meet it quite differently, and its screening of the sheet's gap isn't included.", "A stack has a gap if r²SCAN gives it over 0.3 eV at its one k-point. The others are averaged in, and the mean is unsound if they are the majority.", "By our own rule, a cell is partly crystallised if its cations' strongest Bragg peak is over half a perfect crystal's. Glassy ones have 0.15 to 0.4 of it, and some lie between.", "The hybrid's gaps of these glasses can miss those of real films by about 2 eV either way. Silica's is 9.9 eV against a measured 8.9 (Afanas'ev and Stesmans, 2000).", "The quick quench leaves defects in some films, such as molecules of water, or silicon with under four anions."], "this_stack": {"electron_barrier_ev": 1.784, "hole_barrier_ev": 2.896, "r2scan_gap_at_one_k_point_ev": 1.636}, "mean_of_all_stacks": {"electron_barrier_ev": 1.577, "hole_barrier_ev": 3.103, "percent_with_a_gap": 100.0}, "partly_crystallised": false, "strongest_bragg_peak_of_the_cations": 0.286, "closest_pair_across_without_hydrogen": {"atoms": "Se–O", "angstrom": 2.91}, "hydrogens_on_no_anion": 0, "oxygens_with_two_or_more_hydrogens": 0, "quench_ps": 14.4, "structure_from_learned_potential": {"lattice_angstrom": [[11.46, 0.0, 0.0], [-5.73, 9.924, 0.0], [0.0, 0.0, 26.685]], "sites_fractional": [["Mo", 0.188, 0.6801, 0.0513], ["Se", 0.8536, 0.3467, 0.9899], ["Se", 0.8532, 0.3464, 0.114], ["Mo", 0.3534, 0.0129, 0.0518], ["Se", 0.0199, 0.6797, 0.9898], ["Se", 0.0225, 0.6799, 0.1133], ["Mo", 0.1874, 0.1795, 0.0523], ["Se", 0.856, 0.8489, 0.9919], ["Se", 0.8531, 0.8455, 0.1128], ["Mo", 0.3532, 0.5132, 0.0523], ["Se", 0.0213, 0.1797, 0.9902], ["Se", 0.0206, 0.1803, 0.1144], ["Mo", 0.519, 0.8461, 0.0521], ["Se", 0.1867, 0.5118, 0.9895], ["Se", 0.1863, 0.5136, 0.1138], ["Mo", 0.5193, 0.3456, 0.0522], ["Se", 0.1875, 0.0138, 0.9895], ["Se", 0.1879, 0.0133, 0.1145], ["Mo", 0.6851, 0.6787, 0.0522], ["Se", 0.3531, 0.3469, 0.9904], ["Se", 0.3536, 0.3464, 0.1141], ["Mo", 0.8541, 0.0149, 0.0524], ["Se", 0.5189, 0.6792, 0.9905], ["Se", 0.5195, 0.6801, 0.1144], ["Mo", 0.6861, 0.1798, 0.052], ["Se", 0.354, 0.8467, 0.9895], ["Se", 0.3525, 0.8463, 0.114], ["Mo", 0.8539, 0.5129, 0.0523], ["Se", 0.5196, 0.1796, 0.9897], ["Se", 0.5193, 0.1791, 0.114], ["Mo", 0.023, 0.8474, 0.0523], ["Se", 0.6867, 0.5118, 0.9908], ["Se", 0.6866, 0.5129, 0.1143], ["Mo", 0.0201, 0.3461, 0.0518], ["Se", 0.6867, 0.0128, 0.9901], ["Se", 0.6857, 0.0131, 0.1142], ["Al", 0.3784, 0.3928, 0.4437], ["O", 0.7322, 0.8496, 0.6508], ["O", 0.9647, 0.838, 0.3036], ["O", 0.6532, 0.7705, 0.2887], ["O", 0.7679, 0.1853, 0.3965], ["Al", 0.6811, 0.6752, 0.4442], ["O", 0.8404, 0.6954, 0.4711], ["O", 0.1078, 0.2305, 0.7163], ["Al", 0.6708, 0.4011, 0.4738], ["O", 0.4133, 0.0029, 0.4251], ["O", 0.5729, 0.9522, 0.3484], ["O", 0.6041, 0.8104, 0.8362], ["Al", 0.1178, 0.5773, 0.6199], ["Al", 0.7313, 0.3188, 0.7398], ["O", 0.5494, 0.234, 0.4988], ["O", 0.7236, 0.2406, 0.8005], ["Al", 0.8262, 0.1981, 0.8429], ["O", 0.2953, 0.1139, 0.7013], ["O", 0.8742, 0.9867, 0.5526], ["O", 0.8366, 0.0235, 0.3155], ["Al", 0.7259, 0.5993, 0.765], ["Al", 0.4583, 0.7648, 0.7961], ["O", 0.0488, 0.9041, 0.3976], ["O", 0.6271, 0.9133, 0.5654], ["Al", 0.5576, 0.1051, 0.813], ["O", 0.5479, 0.1891, 0.3467], ["O", 0.8479, 0.0446, 0.7211], ["Al", 0.2889, 0.6475, 0.5425], ["O", 0.7159, 0.7171, 0.9047], ["O", 0.7549, 0.0768, 0.4917], ["O", 0.0063, 0.0007, 0.6504], ["Al", 0.0205, 0.843, 0.7905], ["O", 0.4391, 0.6576, 0.3362], ["O", 0.9116, 0.9123, 0.2276], ["Al", 0.7288, 0.2964, 0.3645], ["Al", 0.0677, 0.2301, 0.8542], ["O", 0.0124, 0.6708, 0.3857], ["O", 0.4054, 0.8315, 0.2668], ["Al", 0.9972, 0.758, 0.4365], ["O", 0.1929, 0.7192, 0.5779], ["O", 0.6917, 0.6786, 0.5608], ["Al", 0.016, 0.9847, 0.5826], ["O", 0.1068, 0.6974, 0.3007], ["O", 0.8873, 0.6642, 0.213], ["O", 0.2941, 0.4587, 0.4079], ["Al", 0.5215, 0.326, 0.3681], ["O", 0.4659, 0.2163, 0.6068], ["O", 0.016, 0.3113, 0.4385], ["Al", 0.0922, 0.7593, 0.5406], ["Al", 0.9805, 0.5349, 0.74], ["Al", 0.5199, 0.8145, 0.303], ["O", 0.2375, 0.3097, 0.4876], ["Al", 0.5327, 0.546, 0.5342], ["O", 0.717, 0.2303, 0.5877], ["O", 0.6479, 0.6128, 0.7137], ["N", 0.5633, 0.2444, 0.7169], ["Al", 0.8945, 0.9822, 0.7747], ["Al", 0.6934, 0.7164, 0.8423], ["O", 0.3638, 0.3376, 0.7638], ["Al", 0.4038, 0.4398, 0.8205], ["O", 0.4203, 0.1399, 0.8092], ["O", 0.3071, 0.5226, 0.6959], ["N", 0.0982, 0.4877, 0.7716], ["Al", 0.2569, 0.8345, 0.273], ["Al", 0.4583, 0.1349, 0.666], ["O", 0.1307, 0.4873, 0.3548], ["O", 0.4539, 0.6534, 0.5335], ["Al", 0.2212, 0.5329, 0.8215], ["Al", 0.2757, 0.3634, 0.7139], ["Al", 0.7943, 0.0972, 0.5593], ["O", 0.174, 0.8814, 0.2297], ["Al", 0.1066, 0.3498, 0.496], ["N", 0.837, 0.7913, 0.7969], ["O", 0.2906, 0.7145, 0.8358], ["O", 0.1871, 0.9201, 0.8232], ["O", 0.2794, 0.9303, 0.332], ["Al", 0.6441, 0.7832, 0.5944], ["Al", 0.4636, 0.8985, 0.7191], ["O", 0.1403, 0.5148, 0.5113], ["Al", 0.176, 0.1341, 0.5056], ["Al", 0.3031, 0.8357, 0.451], ["Al", 0.0206, 0.5547, 0.3406], ["Al", 0.217, 0.5913, 0.7217], ["O", 0.9485, 0.597, 0.5364], ["O", 0.8563, 0.1396, 0.6239], ["N", 0.5126, 0.4446, 0.3271], ["O", 0.2218, 0.3894, 0.8457], ["Al", 0.2666, 0.1062, 0.8434], ["Al", 0.6065, 0.2803, 0.5628], ["O", 0.688, 0.458, 0.542], ["Al", 0.9534, 0.2302, 0.7393], ["N", 0.8571, 0.4143, 0.3238], ["O", 0.1382, 0.7909, 0.4764], ["Al", 0.0155, 0.0403, 0.404], ["N", 0.552, 0.5052, 0.469], ["Al", 0.8352, 0.8864, 0.2899], ["O", 0.8086, 0.5003, 0.754], ["O", 0.9505, 0.2735, 0.5303], ["O", 0.3249, 0.3392, 0.6552], ["Al", 0.8583, 0.0127, 0.6589], ["Al", 0.6038, 0.722, 0.6904], ["Al", 0.0851, 0.8227, 0.3435], ["O", 0.2483, 0.5454, 0.6014], ["O", 0.5409, 0.7992, 0.7309], ["O", 0.3921, 0.3029, 0.863], ["O", 0.6005, 0.5477, 0.8169], ["O", 0.6922, 0.6926, 0.3813], ["N", 0.9284, 0.1464, 0.8039], ["O", 0.0948, 0.5996, 0.6831], ["O", 0.6705, 0.3809, 0.407], ["O", 0.9639, 0.4387, 0.6021], ["O", 0.6495, 0.0812, 0.8677], ["Al", 0.7529, 0.0341, 0.367], ["O", 0.3997, 0.2588, 0.4174], ["O", 0.3033, 0.7344, 0.4044], ["N", 0.8739, 0.3227, 0.7057], ["Al", 0.2185, 0.7878, 0.7973], ["O", 0.126, 0.1138, 0.8575], ["O", 0.8406, 0.9925, 0.4126], ["Al", 0.3316, 0.2587, 0.5986], ["Al", 0.0037, 0.8182, 0.2389], ["O", 0.3042, 0.7637, 0.7421], ["O", 0.3916, 0.585, 0.799], ["O", 0.5111, 0.6613, 0.6339], ["O", 0.9535, 0.2683, 0.887], ["O", 0.4941, 0.9485, 0.7852], ["Al", 0.3014, 0.6013, 0.3763], ["Al", 0.9503, 0.4405, 0.5328], ["Al", 0.8489, 0.29, 0.6357], ["Al", 0.5455, 0.8251, 0.5097], ["O", 0.6734, 0.813, 0.4755], ["O", 0.1087, 0.1902, 0.3727], ["O", 0.4137, 0.427, 0.5745], ["O", 0.0198, 0.0502, 0.4726], ["Al", 0.4474, 0.0084, 0.3586], ["O", 0.051, 0.7111, 0.7714], ["O", 0.2667, 0.0598, 0.4895], ["O", 0.0479, 0.9842, 0.7535], ["Al", 0.1212, 0.3416, 0.3858], ["O", 0.3835, 0.8092, 0.503], ["Al", 0.5795, 0.6251, 0.3329], ["Al", 0.8425, 0.2359, 0.4591], ["O", 0.9858, 0.8206, 0.5628], ["O", 0.8216, 0.3721, 0.4824], ["Al", 0.1239, 0.0816, 0.6995], ["Al", 0.4117, 0.1376, 0.4578], ["Al", 0.3639, 0.5037, 0.6276], ["O", 0.4579, 0.9846, 0.6692], ["Al", 0.8242, 0.6481, 0.5398], ["Al", 0.8359, 0.975, 0.4812], ["N", 0.1744, 0.135, 0.5729], ["Al", 0.4184, 0.2203, 0.7494], ["H", 0.9114, 0.5953, 0.2128], ["H", 0.4365, 0.3999, 0.3019], ["H", 0.82, 0.4344, 0.2925], ["H", 0.8653, 0.9048, 0.1966], ["H", 0.4815, 0.3196, 0.8704], ["H", 0.6332, 0.0642, 0.9035], ["H", 0.7257, 0.6482, 0.9212], ["H", 0.6308, 0.888, 0.8575]]}, "structure_after_r2scan": {"lattice_angstrom": [[11.46, 0.0, 0.0], [-5.73, 9.924, 0.0], [0.0, 0.0, 26.685]], "sites_fractional": [["Mo", 0.2377, 0.7043, 0.0504], ["Se", 0.9044, 0.3724, 0.9885], ["Se", 0.9042, 0.3709, 0.1132], ["Mo", 0.4042, 0.0376, 0.0503], ["Se", 0.0708, 0.7038, 0.9882], ["Se", 0.0727, 0.7049, 0.1131], ["Mo", 0.2376, 0.2042, 0.0501], ["Se", 0.9067, 0.8723, 0.9892], ["Se", 0.9053, 0.8712, 0.1115], ["Mo", 0.4034, 0.5377, 0.0513], ["Se", 0.0718, 0.2055, 0.9878], ["Se", 0.0715, 0.2045, 0.1127], ["Mo", 0.5704, 0.8711, 0.0511], ["Se", 0.2376, 0.5374, 0.9882], ["Se", 0.2363, 0.5376, 0.1131], ["Mo", 0.5699, 0.3702, 0.0504], ["Se", 0.2386, 0.0381, 0.9874], ["Se", 0.2388, 0.0386, 0.1129], ["Mo", 0.7367, 0.704, 0.0507], ["Se", 0.4041, 0.3726, 0.9886], ["Se", 0.4036, 0.3699, 0.113], ["Mo", 0.9056, 0.0393, 0.0501], ["Se", 0.5686, 0.7039, 0.9895], ["Se", 0.5708, 0.7047, 0.1136], ["Mo", 0.7379, 0.2051, 0.0505], ["Se", 0.4047, 0.8709, 0.9881], ["Se", 0.4035, 0.8712, 0.1131], ["Mo", 0.9048, 0.5381, 0.0513], ["Se", 0.5707, 0.2041, 0.9879], ["Se", 0.5706, 0.2041, 0.1127], ["Mo", 0.0735, 0.8716, 0.0506], ["Se", 0.7381, 0.5366, 0.9893], ["Se", 0.7358, 0.5364, 0.1129], ["Mo", 0.0705, 0.3709, 0.0504], ["Se", 0.7372, 0.0373, 0.9883], ["Se", 0.7385, 0.0385, 0.1128], ["Al", 0.3645, 0.3846, 0.4435], ["O", 0.7179, 0.8388, 0.651], ["O", 0.9507, 0.831, 0.3034], ["O", 0.64, 0.7634, 0.2888], ["O", 0.7555, 0.1779, 0.397], ["Al", 0.6667, 0.667, 0.4444], ["O", 0.8256, 0.686, 0.4712], ["O", 0.0937, 0.2232, 0.7161], ["Al", 0.6576, 0.3937, 0.4737], ["O", 0.3999, 0.9942, 0.4255], ["O", 0.5596, 0.9438, 0.3496], ["O", 0.5969, 0.8057, 0.8398], ["Al", 0.1024, 0.5708, 0.6205], ["Al", 0.7232, 0.3154, 0.7394], ["O", 0.5353, 0.2265, 0.4988], ["O", 0.7153, 0.2384, 0.8005], ["Al", 0.8158, 0.1933, 0.8428], ["O", 0.2855, 0.11, 0.7014], ["O", 0.8603, 0.9784, 0.5533], ["O", 0.8227, 0.0173, 0.3158], ["Al", 0.7169, 0.5965, 0.7656], ["Al", 0.4541, 0.7643, 0.7985], ["O", 0.0338, 0.8951, 0.3978], ["O", 0.6127, 0.9049, 0.5661], ["Al", 0.5493, 0.1036, 0.813], ["O", 0.5345, 0.1803, 0.347], ["O", 0.8332, 0.0315, 0.7208], ["Al", 0.2747, 0.6405, 0.5433], ["O", 0.737, 0.7278, 0.904], ["O", 0.7421, 0.0692, 0.4922], ["O", 0.9934, 0.9919, 0.6508], ["Al", 0.0127, 0.8426, 0.7918], ["O", 0.4253, 0.649, 0.3362], ["O", 0.8987, 0.9089, 0.2283], ["Al", 0.7158, 0.2887, 0.3647], ["Al", 0.0576, 0.2259, 0.8533], ["O", 0.9978, 0.6623, 0.3853], ["O", 0.3924, 0.8255, 0.2681], ["Al", 0.9821, 0.7485, 0.4363], ["O", 0.179, 0.713, 0.5784], ["O", 0.677, 0.6689, 0.5613], ["Al", 0.0028, 0.9767, 0.5827], ["O", 0.0934, 0.6908, 0.3003], ["O", 0.8864, 0.6673, 0.2092], ["O", 0.2806, 0.4512, 0.408], ["Al", 0.5079, 0.3179, 0.3676], ["O", 0.4549, 0.2122, 0.6073], ["O", 0.0032, 0.3044, 0.4389], ["Al", 0.0782, 0.7518, 0.5405], ["Al", 0.9737, 0.5395, 0.7426], ["Al", 0.5068, 0.8069, 0.3038], ["O", 0.2241, 0.302, 0.4878], ["Al", 0.5176, 0.5383, 0.5345], ["O", 0.7039, 0.2208, 0.5874], ["O", 0.6341, 0.6049, 0.7149], ["N", 0.554, 0.2421, 0.7175], ["Al", 0.883, 0.9748, 0.7749], ["Al", 0.6893, 0.7141, 0.8436], ["O", 0.3522, 0.3337, 0.7641], ["Al", 0.3947, 0.4363, 0.821], ["O", 0.4113, 0.1368, 0.8094], ["O", 0.2932, 0.5177, 0.6971], ["N", 0.0934, 0.4981, 0.7738], ["Al", 0.2443, 0.8297, 0.2736], ["Al", 0.4506, 0.1319, 0.6664], ["O", 0.1166, 0.4788, 0.3546], ["O", 0.4401, 0.6467, 0.5346], ["Al", 0.2154, 0.5333, 0.8225], ["Al", 0.2609, 0.358, 0.7147], ["Al", 0.7798, 0.0887, 0.5597], ["O", 0.1652, 0.8828, 0.2311], ["Al", 0.0938, 0.3432, 0.4963], ["N", 0.8273, 0.7869, 0.7959], ["O", 0.2888, 0.7173, 0.8357], ["O", 0.1794, 0.9175, 0.824], ["O", 0.2651, 0.9228, 0.3331], ["Al", 0.6292, 0.7736, 0.5946], ["Al", 0.4555, 0.8958, 0.7199], ["O", 0.1268, 0.5076, 0.512], ["Al", 0.1636, 0.127, 0.506], ["Al", 0.2889, 0.827, 0.451], ["Al", 0.0067, 0.5467, 0.3399], ["Al", 0.2072, 0.5923, 0.7219], ["O", 0.9352, 0.5891, 0.5369], ["O", 0.8427, 0.13, 0.6243], ["N", 0.5041, 0.4374, 0.3255], ["O", 0.2121, 0.3858, 0.8447], ["Al", 0.2578, 0.1021, 0.8438], ["Al", 0.5938, 0.2724, 0.5626], ["O", 0.6753, 0.4493, 0.5422], ["Al", 0.9336, 0.2139, 0.7379], ["N", 0.8433, 0.4055, 0.3231], ["O", 0.1235, 0.7816, 0.4761], ["Al", 0.0019, 0.0321, 0.4048], ["N", 0.5377, 0.4967, 0.4695], ["Al", 0.8216, 0.8802, 0.2903], ["O", 0.8, 0.4975, 0.754], ["O", 0.9375, 0.266, 0.5306], ["O", 0.3103, 0.3336, 0.6559], ["Al", 0.8445, 0.0016, 0.6585], ["Al", 0.5897, 0.7137, 0.6912], ["Al", 0.0709, 0.8148, 0.3435], ["O", 0.2337, 0.5394, 0.6026], ["O", 0.5283, 0.7919, 0.7322], ["O", 0.3811, 0.2987, 0.8634], ["O", 0.5931, 0.5452, 0.8185], ["O", 0.6766, 0.6843, 0.3816], ["N", 0.9153, 0.1395, 0.8035], ["O", 0.0803, 0.5948, 0.6838], ["O", 0.6568, 0.373, 0.4071], ["O", 0.9497, 0.4305, 0.6026], ["O", 0.6382, 0.0799, 0.8682], ["Al", 0.7396, 0.0265, 0.3677], ["O", 0.3863, 0.2512, 0.4171], ["O", 0.29, 0.7258, 0.4047], ["N", 0.8602, 0.31, 0.7055], ["Al", 0.2098, 0.7847, 0.7975], ["O", 0.1163, 0.1097, 0.8559], ["O", 0.827, 0.9843, 0.4132], ["Al", 0.3189, 0.2525, 0.5993], ["Al", 0.9945, 0.8188, 0.2385], ["O", 0.2923, 0.7666, 0.7407], ["O", 0.3859, 0.5839, 0.8009], ["O", 0.4969, 0.6528, 0.6348], ["O", 0.9444, 0.2643, 0.8864], ["O", 0.4898, 0.9467, 0.7857], ["Al", 0.2869, 0.5927, 0.3761], ["Al", 0.936, 0.4323, 0.5332], ["Al", 0.8358, 0.2805, 0.6358], ["Al", 0.5311, 0.8178, 0.5102], ["O", 0.6589, 0.8047, 0.4763], ["O", 0.0949, 0.1818, 0.3736], ["O", 0.399, 0.4202, 0.575], ["O", 0.0062, 0.0418, 0.4734], ["Al", 0.4337, 1.0, 0.3589], ["O", 0.0415, 0.7114, 0.7724], ["O", 0.2537, 0.0527, 0.4894], ["O", 0.0384, 0.9806, 0.7538], ["Al", 0.1073, 0.3336, 0.3858], ["O", 0.3688, 0.8013, 0.5035], ["Al", 0.566, 0.6167, 0.3325], ["Al", 0.8298, 0.2283, 0.4595], ["O", 0.9718, 0.8123, 0.5631], ["O", 0.8078, 0.3636, 0.4828], ["Al", 0.1131, 0.0757, 0.6993], ["Al", 0.3984, 0.1296, 0.4575], ["Al", 0.349, 0.4966, 0.6281], ["O", 0.4545, 0.9839, 0.6697], ["Al", 0.81, 0.6392, 0.5401], ["Al", 0.8222, 0.9665, 0.4818], ["N", 0.1618, 0.1274, 0.5735], ["Al", 0.4082, 0.2174, 0.7495], ["H", 0.9095, 0.5977, 0.2122], ["H", 0.4324, 0.3925, 0.2985], ["H", 0.8005, 0.435, 0.2961], ["H", 0.8594, 0.913, 0.1971], ["H", 0.4692, 0.317, 0.8738], ["H", 0.621, 0.0691, 0.9039], ["H", 0.7664, 0.6699, 0.9182], ["H", 0.6241, 0.8822, 0.8618]]}, "definitions": "The barrier for holes is the channel's valence edge less the insulator's, and that for electrons is the insulator's conduction edge less the channel's. By our own rule, the glass's valence edge passes over one filled level for every 20 anions, which in oxides usually puts it 0.2 to 0.7 eV under the highest, and with nitrogen can put it further. Its conduction edge passes over up to as many empty levels that are spread over fewer than ten atoms.", "run_times": ["r²SCAN and HSE06 on the channel in our DFT code, 2 runs (3 to 12 atoms): 10 to 58 s each on 16 vCPUs (AMD EPYC).", "melt, quench and vibrations of the glass with PET-MAD, 6 runs (124 atoms): 1,336 to 3,092 s each on 4 vCPUs (AMD EPYC, Intel Xeon).", "r²SCAN relaxation of the glass in our DFT code, 6 runs (124 atoms): 96 to 401 s each on 16 vCPUs (AMD EPYC, Intel Xeon).", "levels of the glass in our DFT code, once with HSE06 and twice with dielectric-dependent PBE0, 6 runs (124 atoms): 102 to 258 s each on 16 vCPUs (AMD EPYC, Intel Xeon).", "melt and quench of the film with PET-MAD, 16 runs (160 atoms): 1,714 to 3,637 s each on 4 vCPUs (AMD EPYC).", "relaxation of the sheet on the film with PET-MAD and D3, 16 runs (196 atoms): 605 to 812 s each on 4 vCPUs (AMD EPYC).", "r²SCAN+rVV10 relaxation of the stack in our DFT code, 16 runs (196 atoms): 85 to 133 s each on 16 vCPUs (AMD EPYC, Intel Xeon)."]}